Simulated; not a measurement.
{"formula": "Sr2MnPd3Ge4", "space_group": "P-4m2", "property": "magnetic moments under pressure", "method": {"name": "r²SCAN, from cells of slightly less and more volume with the shape and atoms relaxed, at 0 K", "program": "dft", "known_error": "In our tests of r²SCAN on three strongly magnetic metals, the net moment's fall with pressure was within 12% of the measured one in two of them, but three times too small in YFe₂, and in 29 crystals whose d ln m/d ln V was 1 or more, another meta-GGA found no magnetic order in half, and typically differed by a factor of two in the rest."}, "notes": ["The remaining notes are on the crystal's structure and ground state.", "r²SCAN can give a metal moments that are too large, or that the real one lacks, and can choose the wrong order."], "caution": "The crystal's structure or ground state is in some doubt; see the notes after the results.", "values": {"log_moment_slope_with_log_volume": 0.46, "hydrostatic_bulk_modulus_GPa": 84.7}, "structure": {"cell": {"a": 4.367, "c": 10.457}, "sites": [["Sr", "2g", 0, 0.5, 0.2533], ["Mn", "1a", 0, 0, 0], ["Pd", "1b", 0.5, 0.5, 0], ["Pd", "2g", 0, 0.5, 0.6247], ["Ge", "1c", 0.5, 0.5, 0.5], ["Ge", "1d", 0, 0, 0.5], ["Ge", "2g", 0, 0.5, 0.8719]], "relaxed_in": "r²SCAN", "starting_structure": "a calculated one from the Alexandria database"}, "ground_state": {"method": "r²SCAN", "program": "dft", "energy_above_hull_meV_per_atom": 37, "magnetic_order": "ferromagnetic", "kind_of_order_is_decided_in_this_method": false}, "notes_on_the_results": {"notes": ["With 2% less and more volume (steps of 0.02 in ln V), and the shape and atoms relaxed, in the same magnetic order, the pressure changes by +1.78 and −1.61 GPa, which is a bulk modulus of 84.7 GPa. Each 1% of volume changes a by 0.37% and c by 0.26%.", "The integral of the spin density's size, which is 0.47 μB per atom, changes by −0.94% when squeezed and by +0.90% when stretched, so d ln m/d ln V is 0.46. The net moment changes by −0.032 and +0.028 μB per formula unit.", "The remaining notes are on the crystal's structure and ground state.", "The magnetic order is undecided, since the lowest states are too close to rank with confidence."]}, "run_times": {"this_property": ["r²SCAN relaxation in a fixed cell, 5 runs (10 atoms, 432 k-points, spin-polarised): from 27 s (2 steps) to 46 s (4 steps) on 16 vCPUs, summing to 2.9 min."]}}